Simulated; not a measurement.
{"formula": "Zr2CoIr2CuAl2", "space_group": "P-4m2", "property": "Bader charges", "method": {"name": "r²SCAN, with Bader's analysis of the density", "program": "our DFT code", "known_error": "In our tests on over 100 crystals, our DFT code's and VASP's mean charges of an element differed by 0.01 e in the median, and by about 0.3 e at most, in perchlorates, where our DFT code's match a calculation with all the electrons."}, "notes": ["Sites are numbered by element in the order of the structure's list, and are given only where an element's atoms differ by 0.05 e or more.", "A Bader charge is not an oxidation state: in a salt it's usually smaller, and in an alloy it also counts how the atoms share the space.", "Our own script averages the atoms' charges, and gives any maximum of the density on a bond between two like atoms of a non-metal or metalloid to those atoms.", "Electrons between the atoms, as in an electride, count as an atom's unless the density has a maximum there.", "The values leave out spin–orbit coupling.", "The remaining notes are on the crystal's structure and ground state.", "r²SCAN puts the magnetic metals Cr, Fe and Co too low in energy beside many of their compounds, so one that has been made can seem unstable, most of all where that element is among its competing phases.", "r²SCAN can give a metal moments that are too large, or that the real one lacks, and can choose the wrong order."], "values": {"mean_charges_e": {"Zr": 1.66, "Co": -0.55, "Ir": -2.75, "Cu": -0.54, "Al": 1.64}, "charges_of_unlike_sites_e": {"Ir1": -2.81, "Ir2": -2.7}, "mean_basin_volumes_Å3": {"Zr": 12.3, "Co": 14.9, "Ir": 26.8, "Cu": 14.7, "Al": 7.5}}, "structure": {"cell": {"a": 4.423, "c": 6.276}, "sites": [["Zr", "2g", 0, 0.5, 0.2487], ["Co", "1a", 0, 0, 0], ["Ir", "1b", 0.5, 0.5, 0], ["Ir", "1d", 0, 0, 0.5], ["Cu", "1c", 0.5, 0.5, 0.5], ["Al", "2g", 0, 0.5, 0.7536]], "relaxed_in": "r²SCAN", "starting_structure": "a calculated one from the Open Quantum Materials Database"}, "ground_state": {"method": "r²SCAN", "program": "our DFT code", "energy_above_hull_meV_per_atom": 34, "magnetic_order": "antiferromagnetic"}, "run_times": {"this_property": ["Our DFT code, r²SCAN single point with Bader charges (16 atoms, 360 k-points, spin-polarised): 43 s on 16 vCPUs (AMD EPYC)."]}}